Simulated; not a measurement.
{"material": "amorphous Hf₀.₈Sc₀.₂O₁.₃₈N₀.₃₅ on GaN", "family": "amorphous insulators on GaN and silicon carbide", "design": {"channel": "GaN", "host": "Hf", "guest": "Sc", "share": 0.2, "nitrogen": 0.2}, "what": "one cell of amorphous Hf₀.₈Sc₀.₂O₁.₃₈N₀.₃₅", "formula": "Hf32Sc8N14O55", "method": "Quenched from the melt with the learned potential PET-MAD, which also gave the vibrations, and relaxed with its cell in r²SCAN (our DFT code). The gap with vibrations is from one snapshot, so its difference from the gap at rest is noisy. A gap is at Γ. It passes over one filled level for every 20 anions, and up to as many empty ones that are spread over fewer than ten atoms. The optical permittivity is from r²SCAN in VASP.", "check_against_measurements": {"summary": "Barriers for holes were compared with 18 photoemission values from three groups, mostly of simple oxides on GaN. A change of insulator within one group's values was 0.63 eV off, against 1.03 eV for predicting no change, but among the metal oxides alone it was hardly better than predicting no change. Barriers for electrons failed the same check (1.6 eV off, no better than no change), and oxynitrides, the interface's own dipole and the other properties are unchecked.", "properties": {"barrier for holes": {"bar": "missed, with an error in a change of 0.63 eV, where 0.5 was allowed and predicting no change gives 1.03", "least_change_taken_as_resolved": "0.65 eV"}}, "failed": {"barrier for electrons": "an error in a change of 1.63 eV, against a bar of 0.50 and 1.60 for predicting no change"}}, "known_limit": "Against 12 measured cases on GaN and SiC, ten of this method's conduction edges were within about 0.8 eV, as often high as low. MgO's was about 3 eV too low, and that of an oxide of Al and Ti 1.5 eV too high. So a change in the barrier for electrons between insulators was no better than predicting none.", "caveats": ["By our own rule, a cell is partly crystallised if its cations' strongest Bragg peak is over half a perfect crystal's. Glassy ones have 0.15 to 0.4 of it, and some lie between.", "The hybrid's gaps of these glasses can miss those of real films by about 2 eV either way. Silica's is 9.9 eV against a measured 8.9 (Afanas'ev and Stesmans, 2000), and MgO's barriers on GaN are 2.3 eV for holes and 0.1 for electrons, against a measured 1.2 and 2.8 (Supardan and colleagues, 2019)."], "quench_ps": 13.8, "partly_crystallised": false, "density_g_cm3": 8.577, "optical_permittivity_zz": 4.885, "gap_ev": {"r2scan": 3.591, "hse06": 4.484, "dielectric_dependent_pbe0": 4.859, "dielectric_dependent_pbe0_with_vibrations": 4.713}, "cations": {"Hf": {"anions_around": 6.5, "median_bond_angstrom": 2.121}, "Sc": {"anions_around": 5.875, "median_bond_angstrom": 2.147}}, "largest_force_left_ev_angstrom": 0.021, "structure_from_learned_potential": {"lattice_angstrom": [[11.152, 0.0, 0.0], [0.0, 11.152, 0.0], [0.0, 0.0, 11.152]], "sites_fractional": [["Hf", 0.4642, 0.882, 0.1493], ["N", 0.2898, 0.2895, 0.435], ["N", 0.6705, 0.8506, 0.5305], ["Hf", 0.2943, 0.8733, 0.9132], ["O", 0.5929, 0.1692, 0.9998], ["N", 0.4817, 0.6639, 0.6125], ["O", 0.8024, 0.0336, 0.4465], ["O", 0.7081, 0.9193, 0.7714], ["O", 0.316, 0.4632, 0.1774], ["O", 0.1603, 0.8307, 0.6622], ["Sc", 0.1246, 0.8716, 0.1132], ["O", 0.9301, 0.0434, 0.2135], ["O", 0.3655, 0.0047, 0.2434], ["N", 0.0823, 0.8217, 0.297], ["O", 0.0249, 0.0625, 0.5255], ["Hf", 0.4818, 0.6948, 0.4307], ["Sc", 0.8847, 0.1783, 0.8539], ["O", 0.1222, 0.6191, 0.7494], ["Hf", 0.6585, 0.464, 0.5111], ["Hf", 0.0679, 0.6269, 0.9226], ["O", 0.073, 0.6214, 0.1158], ["Hf", 0.9767, 0.9574, 0.3733], ["Hf", 0.6062, 0.1899, 0.1736], ["Sc", 0.7937, 0.2162, 0.4894], ["Sc", 0.8562, 0.861, 0.8925], ["O", 0.353, 0.6396, 0.3112], ["O", 0.5547, 0.1106, 0.7745], ["O", 0.6976, 0.5243, 0.9135], ["Hf", 0.5146, 0.5555, 0.7859], ["Hf", 0.2616, 0.3723, 0.6207], ["O", 0.9068, 0.6963, 0.8247], ["O", 0.5023, 0.4339, 0.409], ["O", 0.1286, 0.2641, 0.2387], ["Hf", 0.4839, 0.2441, 0.4457], ["Hf", 0.325, 0.4497, 0.3559], ["O", 0.6489, 0.1785, 0.3608], ["Sc", 0.3652, 0.626, 0.105], ["O", 0.4366, 0.921, 0.66], ["N", 0.7806, 0.6027, 0.1186], ["N", 0.6272, 0.0062, 0.1956], ["Hf", 0.0001, 0.7371, 0.6659], ["Hf", 0.2678, 0.1528, 0.1817], ["O", 0.9614, 0.409, 0.1566], ["O", 0.0924, 0.6478, 0.5238], ["Hf", 0.7941, 0.9368, 0.1409], ["Hf", 0.3872, 0.0848, 0.6963], ["Hf", 0.322, 0.9666, 0.4175], ["Sc", 0.822, 0.5181, 0.7864], ["O", 0.2409, 0.295, 0.793], ["Hf", 0.1614, 0.1626, 0.9257], ["N", 0.1895, 0.0378, 0.0603], ["O", 0.5236, 0.7075, 0.1444], ["Hf", 0.9395, 0.2297, 0.1824], ["Hf", 0.9869, 0.4919, 0.482], ["Hf", 0.1126, 0.006, 0.6807], ["O", 0.4651, 0.9394, 0.9719], ["Hf", 0.113, 0.2135, 0.4354], ["O", 0.7955, 0.1462, 0.6709], ["O", 0.9271, 0.8369, 0.5198], ["O", 0.2532, 0.0603, 0.5651], ["O", 0.4938, 0.8552, 0.3486], ["O", 0.2991, 0.7897, 0.4748], ["N", 0.814, 0.8354, 0.2942], ["O", 0.1366, 0.5058, 0.3279], ["O", 0.2925, 0.531, 0.5199], ["N", 0.6296, 0.2892, 0.5583], ["O", 0.6592, 0.4872, 0.6879], ["N", 0.7009, 0.8461, 0.0063], ["O", 0.5027, 0.3666, 0.831], ["O", 0.1227, 0.8056, 0.9306], ["O", 0.9423, 0.2325, 0.3684], ["Hf", 0.1398, 0.4344, 0.1354], ["N", 0.2607, 0.2786, 0.0358], ["O", 0.9513, 0.9129, 0.7353], ["Sc", 0.8119, 0.9714, 0.6234], ["Sc", 0.8152, 0.4425, 0.0423], ["O", 0.0398, 0.1376, 0.7824], ["O", 0.946, 0.4898, 0.9191], ["O", 0.4543, 0.5527, 0.9645], ["O", 0.6491, 0.6232, 0.4109], ["O", 0.7846, 0.3253, 0.8274], ["O", 0.9117, 0.6132, 0.3596], ["O", 0.2063, 0.5138, 0.9727], ["O", 0.4753, 0.0592, 0.4642], ["O", 0.1707, 0.0553, 0.3421], ["O", 0.5996, 0.7097, 0.8286], ["O", 0.7666, 0.2792, 0.1455], ["Hf", 0.6333, 0.985, 0.3866], ["Hf", 0.646, 0.6718, 0.0145], ["O", 0.9954, 0.2155, 0.0026], ["N", 0.2559, 0.0329, 0.8117], ["O", 0.8219, 0.4063, 0.4719], ["N", 0.0848, 0.3556, 0.5595], ["Hf", 0.1771, 0.6885, 0.3717], ["O", 0.4445, 0.2337, 0.2437], ["Hf", 0.7934, 0.7342, 0.4427], ["Hf", 0.6253, 0.0129, 0.921], ["Hf", 0.6309, 0.2747, 0.7406], ["Hf", 0.5721, 0.8166, 0.6827], ["N", 0.3043, 0.8015, 0.0923], ["O", 0.9361, 0.8306, 0.0693], ["O", 0.4087, 0.2523, 0.6235], ["O", 0.8128, 0.0425, 0.9564], ["Hf", 0.2803, 0.6765, 0.656], ["O", 0.3482, 0.7404, 0.8098], ["O", 0.8782, 0.5989, 0.6041], ["Hf", 0.9175, 0.6853, 0.1938], ["Hf", 0.3348, 0.394, 0.9124], ["O", 0.3366, 0.506, 0.7421]]}, "structure_after_r2scan": {"lattice_angstrom": [[11.033, 0.059, 0.014], [0.059, 11.267, 0.115], [0.014, 0.115, 11.132]], "sites_fractional": [["Hf", 0.4639, 0.8792, 0.1523], ["N", 0.2943, 0.2913, 0.4342], ["N", 0.671, 0.8527, 0.5362], ["Hf", 0.2923, 0.8771, 0.9141], ["O", 0.5957, 0.1699, 0.9943], ["N", 0.4804, 0.667, 0.6139], ["O", 0.8018, 0.0336, 0.4481], ["O", 0.7012, 0.9185, 0.7734], ["O", 0.3156, 0.4633, 0.1782], ["O", 0.1594, 0.8335, 0.6584], ["Sc", 0.1225, 0.876, 0.1144], ["O", 0.93, 0.042, 0.2099], ["O", 0.3612, 0.9967, 0.2489], ["N", 0.0767, 0.8217, 0.2952], ["O", 0.0194, 0.0604, 0.5308], ["Hf", 0.4783, 0.6914, 0.43], ["Sc", 0.8827, 0.1782, 0.8573], ["O", 0.1253, 0.6244, 0.7549], ["Hf", 0.6639, 0.4608, 0.5056], ["Hf", 0.0653, 0.6283, 0.9265], ["O", 0.0719, 0.619, 0.1177], ["Hf", 0.9768, 0.9615, 0.3747], ["Hf", 0.6075, 0.1897, 0.1691], ["Sc", 0.7973, 0.2133, 0.49], ["Sc", 0.8516, 0.8569, 0.8931], ["O", 0.3495, 0.6404, 0.3083], ["O", 0.5504, 0.1082, 0.7725], ["O", 0.6974, 0.5227, 0.9135], ["Hf", 0.5201, 0.5553, 0.7851], ["Hf", 0.2663, 0.3741, 0.6228], ["O", 0.9052, 0.6955, 0.8267], ["O", 0.5069, 0.4328, 0.3998], ["O", 0.1307, 0.2617, 0.241], ["Hf", 0.488, 0.245, 0.4407], ["Hf", 0.3244, 0.452, 0.3572], ["O", 0.6532, 0.1798, 0.3552], ["Sc", 0.363, 0.6269, 0.1062], ["O", 0.4271, 0.9269, 0.6344], ["N", 0.7816, 0.6036, 0.1177], ["N", 0.6246, 0.0075, 0.1932], ["Hf", 0.0003, 0.7374, 0.6673], ["Hf", 0.2681, 0.1497, 0.1829], ["O", 0.9627, 0.4059, 0.1587], ["O", 0.0964, 0.6484, 0.5274], ["Hf", 0.7928, 0.9363, 0.1398], ["Hf", 0.3853, 0.0873, 0.6914], ["Hf", 0.3252, 0.9648, 0.4267], ["Sc", 0.8229, 0.5144, 0.7858], ["O", 0.2467, 0.2955, 0.7945], ["Hf", 0.1627, 0.165, 0.9237], ["N", 0.1944, 0.0389, 0.0577], ["O", 0.522, 0.7061, 0.1472], ["Hf", 0.9411, 0.2281, 0.1845], ["Hf", 0.9923, 0.4928, 0.4833], ["Hf", 0.109, 0.0053, 0.6835], ["O", 0.4613, 0.9423, 0.9751], ["Hf", 0.1191, 0.2095, 0.4417], ["O", 0.7898, 0.1437, 0.6747], ["O", 0.9271, 0.8376, 0.5212], ["O", 0.2463, 0.0737, 0.5621], ["O", 0.4985, 0.852, 0.3522], ["O", 0.2971, 0.7871, 0.4721], ["N", 0.8073, 0.8379, 0.2971], ["O", 0.1344, 0.5063, 0.3347], ["O", 0.2997, 0.5318, 0.5208], ["N", 0.6332, 0.2886, 0.5538], ["O", 0.66, 0.4858, 0.6815], ["N", 0.6961, 0.8439, 0.0088], ["O", 0.5059, 0.3677, 0.8318], ["O", 0.1221, 0.8064, 0.9317], ["O", 0.9457, 0.2218, 0.3698], ["Hf", 0.1424, 0.4288, 0.1325], ["N", 0.2555, 0.2812, 0.0372], ["O", 0.949, 0.911, 0.738], ["Sc", 0.8083, 0.97, 0.6263], ["Sc", 0.8176, 0.4435, 0.0446], ["O", 0.0378, 0.1362, 0.7843], ["O", 0.9482, 0.4876, 0.9188], ["O", 0.4558, 0.5548, 0.9655], ["O", 0.6495, 0.6251, 0.4165], ["O", 0.785, 0.3259, 0.821], ["O", 0.9124, 0.6166, 0.3625], ["O", 0.2063, 0.5143, 0.9719], ["O", 0.4774, 0.0636, 0.4574], ["O", 0.1673, 0.0514, 0.3456], ["O", 0.603, 0.7081, 0.8258], ["O", 0.7681, 0.2792, 0.1424], ["Hf", 0.6354, 0.9844, 0.3839], ["Hf", 0.6427, 0.6702, 0.014], ["O", 0.9937, 0.2141, 0.0032], ["N", 0.2561, 0.0336, 0.8089], ["O", 0.8296, 0.4042, 0.4694], ["N", 0.0895, 0.3533, 0.5613], ["Hf", 0.1739, 0.6896, 0.3703], ["O", 0.4422, 0.2272, 0.2359], ["Hf", 0.793, 0.7363, 0.4482], ["Hf", 0.6219, 0.0121, 0.9207], ["Hf", 0.6296, 0.272, 0.7369], ["Hf", 0.5621, 0.8197, 0.6827], ["N", 0.3028, 0.8015, 0.0941], ["O", 0.9343, 0.8295, 0.0696], ["O", 0.4148, 0.2546, 0.6231], ["O", 0.811, 0.0379, 0.9551], ["Hf", 0.2814, 0.6795, 0.6568], ["O", 0.3538, 0.7544, 0.8041], ["O", 0.8819, 0.5978, 0.6073], ["Hf", 0.916, 0.6864, 0.1958], ["Hf", 0.3376, 0.396, 0.9136], ["O", 0.3382, 0.5094, 0.7447]]}, "run_times": ["r²SCAN and HSE06 on the channel's crystal in our DFT code (4 atoms): 11 s on 16 vCPUs (Intel Xeon).", "melt, quench and vibrations of the glass with PET-MAD, 6 runs (109 atoms): 2,616 to 2,756 s each on 4 vCPUs (AMD EPYC).", "r²SCAN relaxation of the glass in our DFT code, 6 runs (109 atoms): 191 to 831 s each on 16 vCPUs (AMD EPYC, Intel Xeon).", "levels of the glass in our DFT code, once with HSE06 and twice with dielectric-dependent PBE0, 6 runs (109 atoms): 595 to 1,064 s each on 16 vCPUs (AMD EPYC, Intel Xeon).", "melt and quench of the insulator on the channel with PET-MAD, 10 runs (285 atoms): 974 to 1,470 s each on 16 vCPUs (AMD EPYC, Intel Xeon).", "r²SCAN relaxation of the stack in our DFT code, 10 runs (375 atoms): 334 to 789 s each on 16 vCPUs (AMD EPYC, Intel Xeon)."]}